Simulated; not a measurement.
{"formula": "NiRh4ZnAl2", "space_group": "P4/mmm", "property": "orbital make-up of the electronic states", "method": {"name": "r²SCAN, with Löwdin's projections of the states", "program": "our DFT code", "known_error": "In our tests on 61 crystals, our DFT code and VASP agreed within 0.05 eV on a centre and 1 point on a share nine times in ten, but another choice of orbitals often changes a share by 10 to 60% of itself, and typically moves a centre by 0.1 eV, or by 0.3 for an early metal's d and 0.7 for a metal's p."}, "notes": ["Our DFT code projects the states on free atoms' orbitals, made orthogonal by Löwdin's method, and our own script averages over energy, so counts and shares are approximate.", "A shell's centre is the mean energy of the middle 80% of its filled states, over all its element's atoms, and its marks are the means around their 10% and 90% points. Its count includes its share of the bonds, so a formally empty shell has one too.", "In our tests against measurement (in arXiv:1505.05245 and arXiv:2007.11150), r²SCAN put the d states of Zn and Cd 1.6 to 3.2 eV too high.", "Energies are from the Fermi level, and states are counted down to −12 eV, or −17 for Zn 3d and Al 3p. A shell may have gaps between its marks, so its centre is a mean and needn't be a level. Weight in a distant band can pull a mark far out, and the centre too.", "Densities of states are of both spins, and are converged to about 5%, except beside narrow peaks and in dips. Those at the Fermi level are averaged over about 0.1 eV, so beside a steep edge they take in its tail.", "The rest of the states lies in shells that aren't named, such as most elements' outer s, or in no orbital, as between the atoms. Most metals' empty p shells aren't projected on, so their neighbours' counts and shares take in part of that weight.", "The remaining notes are on the crystal's structure and ground state.", "r²SCAN can give a metal moments that are too large, or that the real one lacks, and can choose the wrong order."], "values": {"filled_shells": {"Ni 3d": {"electrons_per_atom": 8.6, "centre_eV": -2.54, "lower_mark_eV": -4.5, "upper_mark_eV": -0.9}, "Rh 4d": {"electrons_per_atom": 8.5, "centre_eV": -2.75, "lower_mark_eV": -5.2, "upper_mark_eV": -1.0}, "Zn 3d": {"electrons_per_atom": 10.0, "centre_eV": -7.19, "lower_mark_eV": -7.5, "upper_mark_eV": -5.9}, "Al 3p": {"electrons_per_atom": 2.2, "centre_eV": -3.97, "lower_mark_eV": -6.9, "upper_mark_eV": -1.2}}, "states_at_the_fermi_level_per_eV_per_atom": 0.35, "mean_states_per_eV_per_atom_in_ranges_from_the_fermi_level": {"−1.5 to 0 eV": 0.91, "−0.3 to 0 eV": 0.28, "0 to 0.3 eV": 0.61, "0 to 1.5 eV": 0.39}, "shares_at_the_fermi_level_percent": {"Rh 4d": 52, "Ni 3d": 32, "Al 3p": 7, "the rest": 8}, "states_at_the_fermi_level_per_eV_per_atom_of_its_element": {"Ni 3d": 0.9, "Rh 4d": 0.37, "Zn 3d": 0.01, "Al 3p": 0.1}}, "structure": {"cell": {"a": 4.194, "c": 5.934}, "sites": [["Ni", "1a", 0, 0, 0], ["Rh", "4i", 0, 0.5, 0.2465], ["Zn", "1d", 0.5, 0.5, 0.5], ["Al", "1b", 0, 0, 0.5], ["Al", "1c", 0.5, 0.5, 0]], "relaxed_in": "r²SCAN", "starting_structure": "a calculated one from the Open Quantum Materials Database"}, "ground_state": {"method": "r²SCAN", "program": "our DFT code", "energy_above_hull_meV_per_atom": 24, "magnetic_order": "ferromagnetic"}, "notes_on_the_results": {"notes": ["Within 1.5 eV of the Fermi level the density of states, per eV and atom and averaged over about 0.1 eV, is highest (1.64) at the lower end of that range. Within 1.5 eV of the Fermi level it is lowest (0.18) at +0.75 eV."]}, "run_times": {"this_property": ["Our DFT code, r²SCAN single point with density of states (8 atoms, 486 k-points, 2,816-point k-mesh for the density of states, spin-polarised): 28 s on 16 vCPUs (AMD EPYC)."]}}